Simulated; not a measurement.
{"material": "Pm-3m YbHg(111) on P6₃/mmc Zr(0001)", "family": "joints between two conductors", "design": {"substrate": "Zr", "film": "YbHg", "fit": 1}, "method": "One abrupt interface between two stoichiometric slabs in vacuum, at 0 K, with the film strained to the substrate. Indices are on the axes of each space group's standard setting. Each crystal was relaxed beforehand in r²SCAN+rVV10 in VASP. The learned potential PET-MAD ranked its faces and endings, and with D3 chose the arrangement, and but for magnetic metals and some other magnets set the film's thinning and inner displacements and each slab's far face, which DFT holds as they are. r²SCAN+rVV10 in our DFT code (PAW, 480 eV, dipole correction) relaxed up to 6 Å on each side of the interface, and the same atoms of each slab alone, for up to three pairs of endings. The values are those of the pair with the highest work of separation less the cost of its two cuts, which is the potential's less what the bare slabs gain in DFT.", "check_against_measurements": {"summary": "The works were compared with published values for 30 pairs. The 6 pairs of solid elements, whose values rest on estimated surface energies, were 0.27 J/m² off (root mean square), but the 24 of a metal on a carbide, nitride or boride, mostly measured as liquid drops and then raised by 28% (the median by which the solid metals' calculated surface energies exceed their liquids' measured surface tensions), were 1.3 J/m² too high on average, and their differences hardly beat predicting none (1.15 against 1.26 J/m²). The work functions of 41 faces, nearly all of elements, were 0.31 eV off, and 0.11 eV too low on average. Works between other compounds, and the distance, are unchecked. About a fifth of the library was added after this comparison: most of its magnets, ordered alloys and semimetals, every crystal of over 24 atoms, and those with Pr, Nd or a noble gas.", "properties": {"work of separation": {"bar": "missed, with an error in a change of 1.18 J/m², against a bar of 0.45 and 1.44 for predicting no change", "least_change_taken_as_resolved": "1.45 J/m²"}, "contact potential": {"bar": "missed, with an error in a change of 0.41 eV, against a bar of 0.30 and 0.82 for predicting no change", "least_change_taken_as_resolved": "0.45 eV"}}}, "warnings": ["Nothing tests how far the two crystals would react in time, or whether this interface could be grown. Other faces, endings or oxygen contents can give very different values."], "substrate": {"formula": "Zr", "space_group": "P6_3/mmc", "lattice_lengths_A": [3.236, 3.236, 5.14], "face": "(0001)", "cells_in_the_ending": 1, "outer_planes_before_relaxing": "Zr, Zr at 2.6 Å", "bare_work_function_eV": 4.39}, "film": {"formula": "YbHg", "space_group": "Pm-3m", "lattice_lengths_A": [3.637, 3.637, 3.637], "face": "(111)", "cells_in_the_ending": 1, "outer_planes_before_relaxing": "Hg, Yb at 1.0 Å, Hg at 2.1 Å", "on_the_relaxed_bare_face": "each element's outermost atom lies at a depth of 0.0 Å for Hg and 1.1 Å for Yb", "note": "The lattice lengths are the unstrained crystal's, and the bare levels the strained film's.", "bare_work_function_eV": 3.94}, "fit": "3 cells of YbHg(111) on 7 of Zr(0001), with [11-2] along [5-4-10], in 63.5 Å² and 71 atoms; the film is strained by −3.9% and −3.9% in the plane and +3.1% along its normal", "values": {"work_of_separation_J_per_m2": 2.5, "shortest_distance_across_A": 2.88, "contact_potential_eV": -0.45}, "standard_errors": {}, "definitions": {"work_of_separation_J_per_m2": "The energy to part the interface into two relaxed slabs, with the film still strained.", "shortest_distance_across_A": "The shortest distance between an atom of the substrate and one of the film.", "contact_potential_eV": "The film's work function less the substrate's, on the bare faces that join."}, "search": ["the learned potential PET-MAD, with D3's dispersion, relaxed 32 placings of 2 pairs of endings, and has a work of separation of 2.48 J/m² for this one", "Zr ends, before relaxing and in one cell of its face, in Zr, Zr at 2.6 Å", "YbHg ends, before relaxing and in one cell of its face, in Hg, Yb at 1.0 Å, Hg at 2.1 Å", "the potential has no spin, and was given Ca in place of Yb"], "other_endings": ["in the same DFT with YbHg ending in Yb, Hg at 1.0 Å, Yb at 2.1 Å, which ranks 0.55 J/m² behind: contact potential −1.79 eV and work of separation 1.96 J/m², with a bare work function of 2.60 eV for YbHg and Yb–Zr nearest across (its joined cell's furthest atom, of Hg, moved 1.39 Å; less sure, for a rearranged joined cell)"], "bonding": "shortest distance across 2.88 Å (Hg–Zr, the film's atom first); contacts within 1.17 times their covalent radii and 0.7 Å of both atoms' shortest: Hg–Zr 17.3 per nm² at 2.88–3.55 Å, Yb–Zr 9.4 per nm² at 3.42–3.99 Å", "structure": {"cell_A": [[-1.618, 8.408, 0.0], [-6.473, -5.605, 0.0], [0.0, 0.0, 38.4]], "symbols": "Zr Zr Zr Zr Zr Zr Zr Zr Zr Zr Zr Zr Zr Zr Zr Zr Zr Zr Zr Zr Zr Zr Zr Zr Zr Zr Zr Zr Zr Zr Zr Zr Zr Zr Zr Yb Hg Yb Hg Yb Hg Yb Hg Yb Hg Yb Hg Yb Hg Yb Hg Yb Hg Yb Hg Yb Hg Yb Hg Yb Hg Yb Hg Yb Hg Yb Hg Yb Hg Yb Hg", "substrate_atoms": 35, "positions_from_the_learned_potential_A": [[-3.25, -1.87, 6.59], [-4.85, -0.94, 9.01], [-3.24, -1.87, 11.62], [-4.87, -0.9, 14.15], [-3.29, -1.83, 16.66], [-4.87, 0.93, 6.59], [-6.47, 1.87, 9.01], [-4.85, 0.93, 11.62], [-6.49, 1.92, 14.28], [-4.8, 0.95, 16.68], [-1.63, 0.93, 6.59], [-3.24, 1.87, 9.01], [-1.62, 0.93, 11.62], [-3.21, 1.87, 14.16], [-1.62, 0.86, 16.65], [-3.25, 3.74, 6.59], [-4.85, 4.67, 9.01], [-3.24, 3.74, 11.62], [-4.89, 4.63, 14.28], [-3.21, 3.66, 16.69], [-6.48, 3.74, 6.59], [-6.47, -3.74, 9.01], [-6.47, 3.74, 11.62], [-6.41, -3.75, 14.26], [-6.48, 3.72, 17.08], [-6.48, -1.87, 6.59], [-1.62, 4.67, 9.01], [-6.47, -1.87, 11.62], [-1.63, 4.66, 14.19], [-6.42, -1.81, 16.66], [-1.63, 6.54, 6.59], [-1.62, -0.94, 9.01], [-1.62, 6.54, 11.62], [-1.63, -0.96, 14.14], [-1.71, 6.52, 16.66], [-1.7, 4.68, 31.81], [-3.86, 2.81, 30.48], [-6.02, 0.94, 29.37], [-1.7, 4.68, 28.34], [-3.86, 2.81, 27.12], [-6.02, 0.94, 25.95], [-1.7, 4.68, 24.87], [-3.85, 2.67, 23.66], [-6.28, 1.0, 22.33], [-1.7, 4.69, 20.61], [-3.77, 2.25, 19.89], [-6.49, 1.07, 19.06], [-3.32, 0.01, 31.81], [-5.48, -1.86, 30.48], [-1.16, 1.87, 29.37], [-3.32, 0.01, 28.34], [-5.48, -1.86, 27.12], [-1.16, 1.88, 25.95], [-3.32, 0.01, 24.87], [-5.36, -1.78, 23.66], [-0.98, 2.08, 22.33], [-3.31, 0.0, 21.92], [-5.02, -1.51, 19.86], [-0.83, 2.26, 19.04], [-6.56, 3.74, 31.81], [-2.24, 7.48, 30.48], [-4.4, 5.61, 29.37], [-6.56, 3.74, 28.34], [-2.24, 7.48, 27.12], [-4.4, 5.61, 25.95], [-6.56, 3.74, 24.87], [-2.37, 7.54, 23.65], [-4.31, 5.35, 22.33], [-6.57, 3.75, 20.71], [-1.16, -0.71, 19.83], [-4.26, 5.11, 19.06]], "relaxed_positions_A": [[-3.25, -1.87, 6.59], [-4.85, -0.94, 9.01], [-3.24, -1.87, 11.62], [-4.89, -0.88, 14.16], [-3.3, -1.84, 16.63], [-4.87, 0.93, 6.59], [-6.47, 1.87, 9.01], [-4.85, 0.93, 11.62], [-6.48, 1.95, 14.32], [-4.77, 0.96, 16.69], [-1.63, 0.93, 6.59], [-3.24, 1.87, 9.01], [-1.62, 0.93, 11.62], [-3.19, 1.86, 14.17], [-1.59, 0.82, 16.64], [-3.25, 3.74, 6.59], [-4.85, 4.67, 9.01], [-3.24, 3.74, 11.62], [-4.89, 4.62, 14.31], [-3.21, 3.64, 16.7], [-6.48, 3.74, 6.59], [-6.47, -3.74, 9.01], [-6.47, 3.74, 11.62], [-6.38, -3.74, 14.32], [-6.46, 3.72, 17.16], [-6.48, -1.87, 6.59], [-1.62, 4.67, 9.01], [-6.47, -1.87, 11.62], [-1.61, 4.65, 14.23], [-6.41, -1.82, 16.68], [-1.63, 6.54, 6.59], [-1.62, -0.94, 9.01], [-1.62, 6.54, 11.62], [-1.63, -0.98, 14.14], [-1.7, 6.54, 16.67], [-1.69, 4.68, 31.5], [-3.85, 2.81, 30.16], [-6.01, 0.94, 29.06], [-1.69, 4.68, 28.03], [-3.85, 2.81, 26.8], [-6.01, 0.94, 25.64], [-1.69, 4.68, 24.55], [-3.84, 2.74, 23.49], [-6.17, 0.98, 22.27], [-1.68, 4.68, 20.71], [-3.84, 2.37, 19.86], [-6.42, 0.95, 19.08], [-3.31, 0.01, 31.5], [-5.47, -1.86, 30.16], [-1.15, 1.87, 29.06], [-3.31, 0.01, 28.03], [-5.46, -1.86, 26.8], [-1.15, 1.88, 25.64], [-3.31, 0.01, 24.55], [-5.41, -1.81, 23.47], [-1.05, 2.01, 22.26], [-3.32, 0.0, 21.6], [-5.08, -1.64, 19.83], [-0.95, 2.26, 19.06], [-6.55, 3.75, 31.5], [-2.23, 7.48, 30.16], [-4.39, 5.61, 29.06], [-6.54, 3.75, 28.03], [-2.23, 7.48, 26.8], [-4.39, 5.61, 25.64], [-6.54, 3.75, 24.55], [-2.31, 7.52, 23.44], [-4.34, 5.45, 22.26], [-6.57, 3.74, 20.71], [-1.02, -0.71, 19.82], [-4.17, 5.23, 19.07]], "largest_force_eV_per_A": 0.027}, "run_times": ["structure search with the learned potential PET-MAD and D3 (71 atoms): 70 s on 16 vCPUs (Intel Xeon).", "r²SCAN+rVV10 relaxation of a slab in our DFT code, 6 runs (36 to 71 atoms): 319 to 4,763 s each on 16 vCPUs (AMD EPYC, Intel Xeon).", "r²SCAN+rVV10 single point of a slab in our DFT code, 4 runs (36 to 71 atoms): 326 to 855 s each on 16 vCPUs (AMD EPYC, Intel Xeon).", "r²SCAN+rVV10 relaxation of a slab in our DFT code (35 atoms): 41 s on 16 vCPUs (Intel Xeon).", "r²SCAN+rVV10 single point of a slab in our DFT code (35 atoms): 44 s on 16 vCPUs (Intel Xeon)."]}